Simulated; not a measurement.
{"formula": "Y8Ru", "space_group": "P-62m", "property": "Bader charges", "method": {"name": "r²SCAN, with Bader's analysis of the density", "program": "our DFT code", "known_error": "In our tests on over 100 crystals, our DFT code's and VASP's mean charges of an element differed by 0.01 e in the median, and by about 0.3 e at most, in perchlorates, where our DFT code's match a calculation with all the electrons."}, "notes": ["Sites are numbered by element in the order of the structure's list, and are given only where an element's atoms differ by 0.05 e or more.", "A Bader charge is not an oxidation state: in a salt it's usually smaller, and in an alloy it also counts how the atoms share the space.", "Our own script averages the atoms' charges, and gives any maximum of the density on a bond between two like atoms of a non-metal or metalloid to those atoms."], "caution": "Some of these results are doubtful; see the notes after them.", "structure": {"cell": {"a": 9.157, "c": 3.735}, "sites": [["Y", "2c", "1/3", "2/3", 0], ["Y", "3f", 0.2363, 0, 0], ["Y", "3g", 0.6168, 0, 0.5], ["Ru", "1b", 0, 0, 0.5]], "relaxed_in": "r²SCAN", "starting_structure": "a calculated one from the Open Quantum Materials Database"}, "values": {"mean_charges_e": null}, "ground_state": {"method": "r²SCAN", "program": "our DFT code", "energy_above_hull_meV_per_atom": 72, "magnetic_order": "antiferromagnetic"}, "notes_on_the_results": {"notes": ["A run for this analysis departs from the ground state's: a moment differs by 0.48 μB. So one of the two isn't converged, or they are in different states. For that reason its figures, which follow, don't count as the crystal's values.", "Bader charges, in e, as each element's mean: Y +0.33 and Ru −2.61.", "Where an element's atoms differ, their charges by site are: Y1 −0.78, Y2 +1.10 and Y3 +0.29.", "The atoms' regions have mean volumes, in Å³, of: Y 29.4 and Ru 35.9.", "The remaining notes are on the crystal's structure and ground state.", "DFT often gives a metal weak moments that the real one lacks, so this one's may not be real.", "In its magnetic order, a distortion strains the crystal by up to 0.4% and shifts atoms by up to 0.07 Å, which is averaged out in the structure that is given."]}, "run_times": {"this_property": ["Our DFT code, r²SCAN single point with Bader charges (18 atoms, 160 k-points, spin-polarised): 11 min on 16 vCPUs (AMD EPYC)."]}}